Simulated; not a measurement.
{"formula": "SnS", "space_group": "Cmcm", "property": "shifts of the vibrations at Γ with pressure", "method": {"name": "harmonic modes at Γ, from force constants by displacements in r²SCAN+rVV10, in cells with 1% less and more volume, with the shape and atoms relaxed", "program": "The DFT code, with our own scripts for the modes and their slopes", "known_error": "In our tests on 14 insulators without moments, half of 62 measured slopes, all under 10 cm⁻¹ per GPa, were met within 0.4, and nine in ten within 1.1."}, "notes": ["A Grüneisen parameter is −d ln ν/d ln V, and a slope is that times the frequency over the bulk modulus, both at zero pressure and 0 K.", "A line whose frequency is imaginary or zero is given no shift.", "Under 50 cm⁻¹ neither a Grüneisen parameter nor a slope counts as a value, since a small error in the forces can change them much.", "In our tests, two codes' Grüneisen parameters differed by up to 0.15 for lines above 170 cm⁻¹, and mostly by up to 0.4 for those from 90 to 150, and none under 90 was compared. For a line near 90 cm⁻¹ that pressure softens fast, they were −5.9 and −4.4.", "Polar modes are taken at their transverse frequencies.", "A negative frequency is an imaginary one.", "The values leave out spin–orbit coupling.", "The remaining notes are on the crystal's structure and ground state.", "A real form can lie above another if it is made at high pressure or temperature. DFT can also misrank two forms, as r²SCAN puts rutile above anatase, and hcp Co above bcc."], "caution": "Some of these results are doubtful; see the notes after them.", "structure": {"cell": {"a": 4.062, "b": 11.565, "c": 4.063}, "sites": [["Sn", "4c", 0, 0.1251, 0.25], ["S", "4c", 0, 0.3476, 0.25]], "relaxed_in": "r²SCAN+rVV10", "starting_structure": "a calculated one from the Materials Project"}, "values": {"highest_mode_slope_cm-1_per_GPa": null, "highest_mode_gruneisen_parameter": null, "least_gruneisen_parameter_of_modes_from_50_cm-1": null, "modes": [{"frequency_cm-1": -94, "symmetry": "B1u", "allowed_in": "infrared", "gruneisen_parameter": null, "slope_cm-1_per_GPa": null, "kinetic_energy_and_motion": "S 79%, Sn 21%; stretches Sn–S"}, {"frequency_cm-1": -65, "symmetry": "B3u", "allowed_in": "infrared", "gruneisen_parameter": null, "slope_cm-1_per_GPa": null, "kinetic_energy_and_motion": "S 79%, Sn 21%; stretches Sn–S"}, {"frequency_cm-1": -26, "symmetry": "B1g", "allowed_in": "Raman", "gruneisen_parameter": null, "slope_cm-1_per_GPa": null, "kinetic_energy_and_motion": "Sn 100%"}, {"frequency_cm-1": 26, "symmetry": "B3g", "allowed_in": "Raman", "gruneisen_parameter": null, "slope_cm-1_per_GPa": null, "kinetic_energy_and_motion": "Sn 100%"}, {"frequency_cm-1": 104, "symmetry": "Ag", "allowed_in": "Raman", "gruneisen_parameter": null, "slope_cm-1_per_GPa": null, "kinetic_energy_and_motion": "Sn 87%"}, {"frequency_cm-1": 171, "symmetry": "B1g", "allowed_in": "Raman", "gruneisen_parameter": null, "slope_cm-1_per_GPa": null, "kinetic_energy_and_motion": "S 100%; stretches Sn–S"}, {"frequency_cm-1": 174, "symmetry": "B3g", "allowed_in": "Raman", "gruneisen_parameter": null, "slope_cm-1_per_GPa": null, "kinetic_energy_and_motion": "S 100%; stretches Sn–S"}, {"frequency_cm-1": 231, "symmetry": "B2u", "allowed_in": "infrared", "gruneisen_parameter": null, "slope_cm-1_per_GPa": null, "kinetic_energy_and_motion": "S 79%, Sn 21%"}, {"frequency_cm-1": 252, "symmetry": "Ag", "allowed_in": "Raman", "gruneisen_parameter": null, "slope_cm-1_per_GPa": null, "kinetic_energy_and_motion": "S 87%"}], "bulk_modulus_GPa": 36, "percent_change_of_axes_for_1_percent_of_volume": {"a": 0.2, "b": 0.57, "c": 0.23}}, "measured": ["Measured on SnS (gamma): bulk modulus 86 GPa.", "Measured on SnS (Pnma): bulk modulus 36.6 GPa (synchrotron powder XRD under pressure)."], "ground_state": {"method": "r²SCAN+rVV10", "program": "dft", "energy_above_hull_meV_per_atom": 23, "magnetic_order": "none"}, "notes_on_the_results": {"notes": ["An imaginary frequency means that in r²SCAN+rVV10 the crystal would distort along that vibration. Moving the atoms along the vibration at 94i cm⁻¹ would lower the space group to Cmc2_1.", "No shift counts as a value, since the structure is unstable as calculated.", "Its harmonic spectrum, by frozen waves, has a mode of 94i cm⁻¹ at Γ, so the crystal may distort at 0 K, and all of this is for the undistorted structure.", "The remaining notes are on the crystal's structure and ground state.", "The crystal lies 23 meV per atom above another structure of this formula, a measured one (COD 8104281) in space group Pnma.", "In r²SCAN+rVV10, a gap as narrow as this crystal's is often half the real one, or less."]}, "run_times": {"this_property": ["r²SCAN+rVV10 relaxation in a fixed cell, 8 runs (4 atoms, 400 k-points): from 8 s (2 steps) to 15 s (4 steps) on 4 vCPUs (AMD EPYC), summing to 87 s.", "r²SCAN+rVV10 finite-difference Γ-point phonons with their ground state, 3 runs (4 atoms, 240 k-points): 14 to 16 s each on 16 vCPUs (AMD EPYC), summing to 45 s.", "Together these used 18 vCPU-minutes."]}}